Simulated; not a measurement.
{"formula": "BaZr2Se4", "space_group": "Cmcm", "property": "orbital make-up of the electronic states", "method": {"name": "r²SCAN+rVV10, with Löwdin's projections of the states", "program": "our DFT code", "known_error": "In our tests on 61 crystals, our DFT code and VASP agreed within 0.05 eV on a centre and 1 point on a share nine times in ten, but another choice of orbitals often changes a share by 10 to 60% of itself, and typically moves a centre by 0.1 eV, or by 0.3 for an early metal's d and 0.7 for a metal's p."}, "notes": ["Our DFT code projects the states on free atoms' orbitals, made orthogonal by Löwdin's method, and our own script averages over energy, so counts and shares are approximate.", "A shell's centre is the mean energy of the middle 80% of its filled states, over all its element's atoms, and its marks are the means around their 10% and 90% points. Its count includes its share of the bonds, so a formally empty shell has one too.", "Energies are from the Fermi level, and states are counted down to −17 eV. A shell may have gaps between its marks, so its centre is a mean and needn't be a level. Weight in a distant band can pull a mark far out, and the centre too.", "Densities of states are of both spins, and are converged to about 5%, except beside narrow peaks and in dips. Those at the Fermi level are averaged over about 0.1 eV, so beside a steep edge they take in its tail.", "The rest of the states lies in shells that aren't named, such as most elements' outer s, or in no orbital, as between the atoms. Most metals' empty p shells aren't projected on, so their neighbours' counts and shares take in part of that weight.", "The empty d shell of Ba is projected on for the shares, and not for the counts.", "The d shell of Ba is wide enough to take in part of the neighbours' states, so its weight at the Fermi level can be too high.", "These states are calculated without spin–orbit coupling, which would split Ba 5p and Se 4p."], "values": {"filled_shells": {"Ba 5p": {"electrons_per_atom": 6.0, "centre_eV": -14.05, "lower_mark_eV": -15.0, "upper_mark_eV": -13.1}, "Zr 4d": {"electrons_per_atom": 2.9, "centre_eV": null, "lower_mark_eV": null, "upper_mark_eV": -0.3}, "Se 4p": {"electrons_per_atom": 4.8, "centre_eV": -4.14, "lower_mark_eV": -5.8, "upper_mark_eV": -2.6}}, "states_at_the_fermi_level_per_eV_per_atom": 0.39, "mean_states_per_eV_per_atom_in_ranges_from_the_fermi_level": {"−1.5 to 0 eV": 0.19, "−0.3 to 0 eV": 0.29, "0 to 0.3 eV": 0.6, "0 to 1.5 eV": 0.82}, "shares_at_the_fermi_level_percent": {"Zr 4d": 81, "Se 4p": 11, "Ba 5d": 2, "the rest": 6}, "states_at_the_fermi_level_per_eV_per_atom_of_its_element": {"Ba 5d": 0.057, "Zr 4d": 1.1, "Se 4p": 0.071}}, "structure": {"cell": {"a": 4.1, "b": 12.87, "c": 13.507}, "sites": [["Ba", "4c", 0, 0.117, 0.25], ["Zr", "8f", 0, 0.379, 0.0588], ["Se", "4a", 0, 0, 0], ["Se", "4c", 0, 0.4258, 0.25], ["Se", "8f", 0, 0.2626, 0.6076]], "relaxed_in": "r²SCAN+rVV10", "starting_structure": "a calculated one from the Alexandria database"}, "ground_state": {"method": "r²SCAN+rVV10", "program": "our DFT code", "energy_above_hull_meV_per_atom": 87, "magnetic_order": "none"}, "notes_on_the_results": {"notes": ["Part of Zr 4d lies far down, among the s bands, which pull its lower mark down to −9.2 eV, and can pull its centre too, which comes out at −3.63 eV, so neither is given as a value.", "Within 1.5 eV of the Fermi level the density of states, per eV and atom and averaged over about 0.1 eV, is highest (1.26) at +1.45 eV. Within 1.5 eV of the Fermi level it is lowest (0.058) at the lower end of that range."]}, "run_times": {"this_property": ["Our DFT code, r²SCAN+rVV10 single point with density of states, 2 runs (14 atoms, 243 k-points, 1,445-point k-mesh for the density of states): 2.1 to 3.4 min each on 16 vCPUs (Intel Xeon).", "Of these, the runs added for the analysis of the shells (methods run: r²SCAN+rVV10) used 33 vCPU-minutes.", "Of these, the runs added for the analysis of the Fermi level (methods run: r²SCAN+rVV10) used 54 vCPU-minutes.", "A calculation may also rest on runs that weren't added for it."]}}